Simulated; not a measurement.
{"formula": "Y3Mn2Fe7", "space_group": "R-3m", "property": "Bader charges", "method": {"name": "r²SCAN, with Bader's analysis of the density", "program": "our DFT code", "known_error": "In our tests on over 100 crystals, our DFT code's and VASP's mean charges of an element differed by 0.01 e in the median, and by about 0.3 e at most, in perchlorates, where our DFT code's match a calculation with all the electrons."}, "notes": ["Sites are numbered by element in the order of the structure's list, and are given only where an element's atoms differ by 0.05 e or more.", "A Bader charge is not an oxidation state: in a salt it's usually smaller, and in an alloy it also counts how the atoms share the space.", "Our own script averages the atoms' charges, and gives any maximum of the density on a bond between two like atoms of a non-metal or metalloid to those atoms.", "Electrons between the atoms, as in an electride, count as an atom's unless the density has a maximum there.", "The remaining notes are on the crystal's structure and ground state.", "r²SCAN puts the magnetic metals Cr, Fe and Co too low in energy beside many of their compounds, so one that has been made can seem unstable, most of all where that element is among its competing phases.", "r²SCAN can give a metal moments that are too large, or that the real one lacks, and can choose the wrong order."], "values": {"mean_charges_e": {"Y": 1.49, "Mn": -0.15, "Fe": -0.6}, "charges_of_unlike_sites_e": {"Y1": 1.58, "Y2": 1.45}, "mean_basin_volumes_Å3": {"Y": 15.4, "Mn": 15.5, "Fe": 17.0}}, "structure": {"cell": {"a": 5.223, "c": 24.939}, "sites": [["Y", "3a", 0, 0, 0], ["Y", "6c", 0, 0, 0.1418], ["Mn", "6c", 0, 0, 0.3327], ["Fe", "3b", 0, 0, 0.5], ["Fe", "18h", 0.1655, 0.8345, 0.4169]], "relaxed_in": "r²SCAN", "starting_structure": "a calculated one from the Alexandria database"}, "ground_state": {"method": "r²SCAN", "program": "our DFT code", "energy_above_hull_meV_per_atom": 82, "magnetic_order": "ferromagnetic"}, "run_times": {"this_property": ["Our DFT code, r²SCAN single point with Bader charges (12 atoms, 512 k-points, spin-polarised): 41 s on 16 vCPUs (AMD EPYC)."]}}